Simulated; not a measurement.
{"material": "HfN on GaN(000-1)", "family": "contacts to nitride semiconductors", "design": {"semiconductor": "GaN", "face": "(000-1)", "contact": "HfN"}, "name": "HfN on GaN(000-1)", "semiconductor": "GaN", "semiconductor_face": "(000-1)", "contact": "HfN", "contact_structure": "rock salt", "contact_space_group": "Fm-3m", "spin": "none, so any magnetic order is left out", "terminating_element": null, "segregated_element": null, "method": "Periodic cells of alternating semiconductor and contact, each with two interfaces and its own orientation of the contact, which takes the strain. The learned potential PET-MAD chose each cell's endings and arrangement. Our DFT code then relaxed all but the semiconductor's middle in r²SCAN (PAW, 480 eV). A barrier joins r²SCAN's Fermi level to the bulk's HSE06 band edges through the electrostatic potential in that middle, with spin–orbit coupling in the valence edge. It is the named face's, and the interface energy is the mean of that face's and the opposite one's. The interface energy is against the bulk semiconductor and the strained contact, whose strain energy is the learned potential's, at the chemical potentials given, which are in the middle of any range that is left free, and against the pure element for any added atoms. That with no reservoir has each cell at the potentials that favour it least, of those that the two crystals allow. A relaxation has settled once its forces are under 0.12 eV/Å and the next step promises under 0.03 eV, or once they are under 0.35 eV/Å and two steps have gained under 0.03 eV.", "check_against_measurements": {"summary": "This method failed its comparison with measurements on such contacts. Against published electron barriers of 13 contacts on GaN and AlN, it was 1.16 eV off (root mean square), though studies of n-type and p-type layers differ by more than that among themselves. Within one study, the difference between two contacts was 1.00 eV off, which is worse than the 0.42 eV of predicting none. AlGaN₂, BN, most compounds and interface energies are unchecked. That comparison came before the search was made to favour stoichiometric faces, and a rerun of most of its cases was still worse than predicting none. The calculated gaps of GaN and AlN are 3.15 and 5.61 eV, against a measured 3.43 (Liu et al., MRS Proceedings) and 6.02 (Physical Review B 82, 075208, 2010). So these values are this method's, and aren't known to be a real contact's.", "properties": {}}, "notes": ["with one cell, the barrier is that of the arrangement found, and another search could give a different one", "on this polar face the barrier is rough, as the potential's slope in the semiconductor's middle is followed in a straight line to the face", "every interface is clean and at 0 K; the search lets the outer 3 to 4 Å of each crystal mix, which for a reactive metal can take up most or all of the contact, as that may be only 11 Å thick", "the search is short and can miss the lowest arrangement, and the barriers have no image lowering or band bending", "the k-mesh is shifted to leave out the zone's centre, so states at a band's very edge aren't sampled; a negative barrier means that the Fermi level lies in the band, and its size is rough", "VASP supplied the band edges' small steps from the k-mesh to the true extrema, and the spin–orbit shift", "the search could add or remove outer atoms, so the element that meets the contact needn't be the one that usually ends this face"], "electron_barrier_eV": 1.05, "hole_barrier_eV": 2.1, "hse06_band_gap_eV": 3.15, "interface_energy_J_per_m2": 0.03, "interface_energy_with_no_reservoir_J_per_m2": 0.42, "values_are": "means over the cells", "cells_without_a_result": 0, "barrier_standard_error_eV": 0.27, "barrier_standard_error_is": "from the 0.27 eV by which such a contact's cells usually scatter", "chemical_potentials_against_the_elements_eV": {"Ga": -0.65, "N": -0.65, "Hf": -3.11}, "cells": [{"contact_face": "(111)", "contact_strains_percent": [-0.4, -0.4], "area_angstrom2": 26.4, "formula": "Ga27Hf13N42", "electron_barrier_eV": 1.05, "hole_barrier_eV": 2.1, "interface_energy_J_per_m2": 0.03, "rough_electron_barrier_at_the_opposite_face_eV": 0.65, "k_mesh": [6, 6, 1], "largest_force_eV_per_angstrom": 0.1, "relaxation_settled": true, "thickest_mixed_layer_angstrom": 0.0, "contact_atoms": 28, "contact_atoms_over_3.6_angstrom_from_the_semiconductors": 18, "structure_from_the_learned_potential": {"lattice_angstrom": [[4.783, 2.761, 0.0], [-4.783, 2.761, 0.0], [-1.599, -0.909, 36.348]], "species": ["N", "N", "N", "Hf", "Hf", "Hf", "N", "N", "N", "Ga", "Ga", "Ga", "N", "N", "N", "Ga", "Ga", "Ga", "N", "N", "N", "Ga", "Ga", "Ga", "N", "N", "N", "Ga", "Ga", "Ga", "N", "N", "N", "Ga", "Ga", "Ga", "N", "N", "N", "Ga", "Ga", "Ga", "N", "N", "N", "Ga", "Ga", "Ga", "N", "N", "N", "Ga", "Ga", "Ga", "N", "N", "N", "Ga", "Ga", "Ga", "N", "N", "N", "Hf", "N", "N", "N", "Hf", "Hf", "Hf", "N", "N", "N", "Hf", "Hf", "Hf", "N", "N", "N", "Hf", "Hf", "Hf"], "cartesian_positions_angstrom": [[0.002, 3.676, -15.058], [-1.591, 0.914, -15.058], [1.597, 0.913, -15.058], [1.598, 4.596, -13.657], [-1.591, 4.596, -13.657], [0.003, 1.835, -13.657], [-1.591, 2.754, -12.635], [1.597, 2.754, -12.635], [0.003, -0.008, -12.635], [1.596, 2.757, -10.66], [-1.593, 2.756, -10.66], [0.002, -0.005, -10.66], [-1.593, 0.915, -10.056], [0.001, 3.677, -10.056], [1.595, 0.916, -10.056], [-1.594, 0.917, -8.082], [0.001, 3.678, -8.082], [1.595, 0.917, -8.082], [-1.594, 2.758, -7.466], [1.594, 2.757, -7.466], [-0.0, -0.004, -7.466], [-1.593, 2.76, -5.502], [0.001, -0.001, -5.502], [1.595, 2.76, -5.502], [-3.188, 3.68, -4.876], [3.188, 3.68, -4.876], [0.0, 3.68, -4.876], [-3.188, 3.682, -2.917], [3.188, 3.682, -2.917], [0.0, 3.682, -2.917], [-1.594, 2.761, -2.277], [0.0, 0.0, -2.277], [1.594, 2.761, -2.277], [-1.594, 2.761, -0.32], [0.0, 0.0, -0.32], [1.594, 2.761, -0.32], [-3.188, 3.682, 0.32], [3.188, 3.682, 0.32], [0.0, 3.682, 0.32], [-3.188, 3.682, 2.277], [3.188, 3.682, 2.277], [0.0, 3.682, 2.277], [-1.594, 2.761, 2.917], [0.0, 0.0, 2.917], [1.594, 2.761, 2.917], [-1.595, 2.765, 4.865], [0.001, 0.002, 4.865], [1.596, 2.765, 4.865], [-3.191, 3.686, 5.511], [3.192, 3.686, 5.511], [-0.0, 3.681, 5.511], [0.0, 3.675, 7.453], [-1.584, 0.93, 7.453], [1.585, 0.93, 7.453], [0.0, 5.506, 8.101], [-1.612, 2.775, 8.101], [1.612, 2.775, 8.101], [-1.699, 2.827, 10.034], [0.0, 5.408, 10.035], [1.7, 2.828, 10.034], [1.503, 0.979, 10.73], [-1.502, 0.98, 10.732], [0.0, 3.582, 10.732], [0.002, 1.849, 12.042], [-1.489, 2.707, 13.581], [0.002, 0.126, 13.582], [1.492, 2.707, 13.584], [-3.13, 3.653, 14.584], [3.131, 3.653, 14.582], [0.0, 3.755, 14.585], [3.19, 1.845, 16.011], [0.002, 1.844, 16.044], [-3.187, 1.844, 16.011], [-1.591, 2.763, 17.376], [-0.002, 0.011, 17.377], [1.587, 2.763, 17.377], [-1.593, 0.925, 18.648], [-0.0, 3.684, 18.648], [1.594, 0.925, 18.648], [3.186, 1.845, 19.929], [-0.003, 1.845, 19.931], [-3.191, 1.845, 19.929]]}, "structure_relaxed_in_r2scan": {"lattice_angstrom": [[4.783, 2.761, 0.0], [-4.783, 2.761, 0.0], [-1.595, -0.91, 36.313]], "species": ["N", "N", "N", "Hf", "Hf", "Hf", "N", "N", "N", "Ga", "Ga", "Ga", "N", "N", "N", "Ga", "Ga", "Ga", "N", "N", "N", "Ga", "Ga", "Ga", "N", "N", "N", "Ga", "Ga", "Ga", "N", "N", "N", "Ga", "Ga", "Ga", "N", "N", "N", "Ga", "Ga", "Ga", "N", "N", "N", "Ga", "Ga", "Ga", "N", "N", "N", "Ga", "Ga", "Ga", "N", "N", "N", "Ga", "Ga", "Ga", "N", "N", "N", "Hf", "N", "N", "N", "Hf", "Hf", "Hf", "N", "N", "N", "Hf", "Hf", "Hf", "N", "N", "N", "Hf", "Hf", "Hf"], "cartesian_positions_angstrom": [[0.0, 3.675, -15.044], [-1.593, 0.913, -15.044], [1.595, 0.913, -15.042], [1.595, 4.596, -13.677], [-1.593, 4.594, -13.674], [0.0, 1.833, -13.674], [-1.593, 2.756, -12.626], [1.595, 2.756, -12.628], [0.0, -0.005, -12.626], [1.595, 2.762, -10.684], [-1.594, 2.762, -10.683], [0.0, 0.001, -10.683], [-1.594, 0.921, -10.05], [0.001, 3.682, -10.05], [1.595, 0.921, -10.05], [-1.594, 0.921, -8.095], [0.001, 3.682, -8.095], [1.595, 0.921, -8.095], [-1.594, 2.762, -7.462], [1.595, 2.762, -7.462], [0.001, 0.001, -7.462], [-1.594, 2.761, -5.504], [0.0, -0.0, -5.504], [1.594, 2.761, -5.504], [-3.188, 3.682, -4.874], [3.189, 3.682, -4.874], [0.0, 3.682, -4.874], [-3.188, 3.682, -2.917], [3.188, 3.682, -2.917], [0.0, 3.682, -2.917], [-1.594, 2.761, -2.277], [0.0, 0.0, -2.277], [1.594, 2.761, -2.277], [-1.594, 2.761, -0.32], [0.0, 0.0, -0.32], [1.594, 2.761, -0.32], [-3.188, 3.682, 0.32], [3.188, 3.682, 0.32], [0.0, 3.682, 0.32], [-3.188, 3.682, 2.277], [3.188, 3.682, 2.277], [0.0, 3.682, 2.277], [-1.594, 2.761, 2.917], [0.0, 0.0, 2.917], [1.594, 2.761, 2.917], [-1.596, 2.762, 4.872], [-0.0, -0.001, 4.872], [1.595, 2.762, 4.872], [-3.192, 3.684, 5.505], [3.192, 3.684, 5.505], [-0.0, 3.678, 5.505], [0.0, 3.672, 7.461], [-1.585, 0.927, 7.461], [1.585, 0.927, 7.461], [-0.0, 5.504, 8.092], [-1.611, 2.772, 8.091], [1.611, 2.772, 8.091], [-1.694, 2.819, 10.048], [0.0, 5.41, 10.048], [1.693, 2.819, 10.047], [1.508, 0.972, 10.72], [-1.507, 0.972, 10.72], [0.0, 3.583, 10.719], [-0.0, 1.846, 12.084], [-1.484, 2.699, 13.576], [0.0, 0.129, 13.574], [1.484, 2.699, 13.577], [-3.134, 3.653, 14.596], [3.134, 3.653, 14.596], [-0.0, 3.75, 14.597], [3.187, 1.843, 15.996], [0.0, 1.843, 16.042], [-3.187, 1.843, 15.996], [-1.592, 2.758, 17.349], [-0.001, 0.006, 17.349], [1.591, 2.758, 17.349], [-1.595, 0.925, 18.627], [-0.0, 3.683, 18.631], [1.595, 0.925, 18.627], [3.187, 1.85, 19.92], [-0.001, 1.842, 19.916], [-3.188, 1.85, 19.92]]}}], "notes_on_the_results": {"notes": ["the search could add or remove atoms at the chemical potentials given, as if from a reservoir, and the interface energy includes what that gained; had the two crystals been their only source, with pure elements left over, the same cells would give 0.42 J/m², or less if those elements reacted in turn"]}, "run_times": ["structure search with the learned potential PET-MAD, 2 runs (82 to 207 atoms): 729 to 1,147 s each on 16 vCPUs (AMD EPYC).", "r²SCAN relaxation in our DFT code (82 atoms): 518 s on 16 vCPUs (Intel Xeon).", "r²SCAN single point in our DFT code (82 atoms): 353 s on 16 vCPUs (Intel Xeon)."]}